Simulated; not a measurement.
{"formula": "YMg4Pd", "space_group": "Pmma", "property": "electric field gradients and quadrupole couplings", "method": {"name": "r²SCAN", "program": "our DFT code", "known_error": "In our tests on 74 crystals, 83 quadrupole couplings of various elements lay typically 10% from the measured ones, and within 25% four times in five, though small ones can be far off."}, "notes": ["The gradients are for atoms at rest. Vzz is the tensor's principal value of largest size. A coupling is the size of eQVzz/h, for the isotope's tabulated quadrupole moment Q (Stone, IAEA, INDC(NDS)-0833, 2021). A site's number counts its element's sites in the structure's order.", "The gradient at Pd is what is left of large parts that cancel. In our repeats of gradients over 0.3 × 10²¹ V/m² that passed our other checks, our DFT code's and VASP's sizes differed by over a quarter at 3 of 36 sites of Pd and 12 of 55 of Pt."], "caution": "Some of these results are doubtful; see the notes after them.", "structure": {"cell": {"a": 8.717, "b": 4.164, "c": 7.406}, "sites": [["Y", "2e", 0.25, 0, 0.4044], ["Mg", "2a", 0, 0, 0], ["Mg", "2f", 0.25, 0.5, 0.0497], ["Mg", "4j", 0.0602, 0.5, 0.6948], ["Pd", "2e", 0.25, 0, 0.7943]], "relaxed_in": "r²SCAN", "starting_structure": "a calculated one from the Alexandria database"}, "values": {"sites": {"Y": {"Vzz_1e21_V_per_m2": 4.76, "asymmetry": 0.13}, "Mg1": {"Vzz_1e21_V_per_m2": -1.99, "asymmetry": 0.34, "Vzz_axis": "towards a neighbouring Pd", "isotope": "25Mg", "quadrupole_coupling_size_MHz": 9.56, "highest_NQR_line_MHz": 2.8}, "Mg2": {"Vzz_1e21_V_per_m2": 0.71, "asymmetry": 0.31, "Vzz_axis": "along a", "isotope": "25Mg", "quadrupole_coupling_size_MHz": 3.42, "highest_NQR_line_MHz": 1.01}, "Mg3": {"Vzz_1e21_V_per_m2": 0.92, "asymmetry": 0.37, "Vzz_axis": "at 87° to its shortest bond (to Pd)", "isotope": "25Mg", "quadrupole_coupling_size_MHz": 4.44, "highest_NQR_line_MHz": 1.3}, "Pd": {"Vzz_1e21_V_per_m2": -3.72, "asymmetry": 0.7, "isotope": "105Pd", "quadrupole_coupling_size_MHz": 59.3, "highest_NQR_line_MHz": 16.5}}}, "ground_state": {"method": "r²SCAN", "program": "our DFT code", "energy_above_hull_meV_per_atom": 19, "magnetic_order": "none"}, "notes_on_the_results": {"notes": ["At Y and Pd, a coarser mesh of k-points may change the gradient by up to a quarter, or by 0.04 × 10²¹ V/m² where it is small."]}, "run_times": {"this_property": ["Our DFT code, r²SCAN single point with electric field gradients (12 atoms, 660 k-points): 13 s on 16 vCPUs (AMD EPYC).", "Our DFT code, r²SCAN single point with electric field gradients (12 atoms, 320 k-points): 25 s on 4 vCPUs (AMD EPYC).", "Together these used 5.1 vCPU-minutes."]}}